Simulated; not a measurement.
{"formula": "BaLa2Ag", "space_group": "P4mm", "property": "magnetic ground state among collinear orders", "method": {"name": "r²SCAN", "program": "dft", "known_error": "On metals with no moment on V to Ni or in an f shell in our tests, it told rightly whether a magnet has a net moment or is an antiferromagnet in 4 of 7, gave moments to 7 of 18 that have no magnetic order, and made weak magnets' moments several times too large. Its competing phases and elements may have used any of our builds. Put on one zero, their energies agreed within 0.13 meV per atom in nine of ten, but about one magnetic run in fifty ended in another state."}, "notes": ["The moments are spins alone, and a site's is that within a sphere whose radius is about 0.4 of its atom's shortest bond.", "A label such as La1 counts that element's sites, in the structure's order.", "The polarisation is averaged over about 0.1 eV.", "r²SCAN can give a metal moments that are too large, or that the real one lacks, and can choose the wrong order."], "caution": "Some of these results are doubtful; see the notes after them.", "values": {"magnetic_order": "ferromagnetic", "kind_of_order_is_decided_in_this_method": false, "net_moment_μB_per_formula_unit": 1.29, "magnetisation_T": 0.099, "site_moments_μB": {"Ba": 0.05, "La1": 0.15, "La2": 0.45}, "spin_polarisation_at_fermi_level_percent": 7, "list_of_orders": [{"order": "the ground state's order", "energy_meV_per_magnetic_atom": -3.2}, {"order": "parallel spins", "energy_meV_per_magnetic_atom": 0}, {"order": "another order", "energy_meV_per_magnetic_atom": 4.1}, {"order": "no moments", "energy_meV_per_magnetic_atom": 53}]}, "structure": {"cell": {"a": 3.92, "c": 9.839}, "sites": [["Ba", "1a", 0, 0, 0], ["La", "1a", 0, 0, 0.3965], ["La", "1b", 0.5, 0.5, 0.6468], ["Ag", "1b", 0.5, 0.5, 0.2304]], "relaxed_in": "r²SCAN", "starting_structure": "a calculated one from the Alexandria database"}, "ground_state": {"method": "r²SCAN", "program": "dft", "energy_above_hull_meV_per_atom": 52}, "notes_on_the_results": {"notes": ["By their coarse meshes of k-points, the list's energies can be several meV off.", "The magnetic order is undecided, since the lowest states are too close to rank with confidence. One of them has opposed spins and no net moment, and the values are for another.", "This is the lowest state found from nine collinear starts. The list's distances and energies, per magnetic atom, are from rougher runs with fewer k-points, on the structure relaxed from parallel spins. With the two compared states relaxed and with the full k-points, the best other state lies 0.5 meV per magnetic atom higher. The atoms that count as magnetic here are half of the La."]}}